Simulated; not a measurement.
{"formula": "Tl2BaTa2O7", "space_group": "I4/mmm", "property": "electric field gradients and quadrupole couplings", "method": {"name": "r²SCAN", "program": "dft", "known_error": "In our tests on 74 crystals, 83 quadrupole couplings of various elements lay typically 10% from the measured ones, and within 25% four times in five, though small ones can be far off."}, "notes": ["The gradients are for atoms at rest. Vzz is the tensor's principal value of largest size. A coupling is the size of eQVzz/h, for the isotope's tabulated quadrupole moment Q (Stone, IAEA, INDC(NDS)-0833, 2021). A site's number counts its element's sites in the structure's order.", "Spin–orbit coupling is left out, which can move the gradients at and beside Tl and Ta. In our tests it moved some heavy elements' by next to nothing, and Bi's in Bi₂Se₃ by over half.", "We haven't compared a gradient at Tl with measurement, so the known error doesn't cover it.", "The remaining notes are on the crystal's structure and ground state.", "The gap in r²SCAN is typically 20 to 30% too narrow, by our tests."], "values": {"sites": {"Tl": {"Vzz_1e21_V_per_m2": 6.7, "asymmetry": 0.0}, "Ba": {"Vzz_1e21_V_per_m2": 2.22, "asymmetry": 0.0, "isotope": "137Ba", "quadrupole_coupling_size_MHz": 12.7, "highest_NQR_line_MHz": 6.33}, "Ta": {"Vzz_1e21_V_per_m2": -10.2, "asymmetry": 0.0, "isotope": "181Ta", "quadrupole_coupling_size_MHz": 781, "highest_NQR_line_MHz": 167}, "O1": {"Vzz_1e21_V_per_m2": 2.89, "asymmetry": 0.0, "Vzz_axis": "along c (towards a neighbouring Ta)", "isotope": "17O", "quadrupole_coupling_size_MHz": 1.79, "highest_NQR_line_MHz": 0.537}, "O2": {"Vzz_1e21_V_per_m2": -3.1, "asymmetry": 0.0, "Vzz_axis": "along c (towards a neighbouring Ta)", "isotope": "17O", "quadrupole_coupling_size_MHz": 1.92, "highest_NQR_line_MHz": 0.576}, "O3": {"Vzz_1e21_V_per_m2": 2.64, "asymmetry": 0.7, "Vzz_axis": "at right angles to c (towards a neighbouring Ta)", "isotope": "17O", "quadrupole_coupling_size_MHz": 1.64, "highest_NQR_line_MHz": 0.455}}}, "structure": {"cell": {"a": 4.001, "c": 23.264}, "sites": [["Tl", "4e", 0, 0, 0.1951], ["Ba", "2a", 0, 0, 0], ["Ta", "4e", 0, 0, 0.4066], ["O", "2b", 0, 0, 0.5], ["O", "4e", 0, 0, 0.327], ["O", "8g", 0, 0.5, 0.0861]], "relaxed_in": "r²SCAN", "starting_structure": "a calculated one, made by putting other elements into a structure from the Materials Project or the Crystallography Open Database and relaxing it with the learned potential PET-OMat"}, "ground_state": {"method": "r²SCAN", "program": "dft", "energy_above_hull_meV_per_atom": 0, "magnetic_order": "none"}, "notes_on_the_results": {"notes": ["By Löwdin's projections, O1's p orbital along the axis of Vzz holds 1.65 electrons, and the two across it 1.69 each on average; O2's p orbital along the axis of Vzz holds 1.65 electrons, and the two across it 1.60 each on average; O3's p orbital along the axis of Vzz holds 1.61 electrons, and the two across it 1.68 each on average. These counts move charge from anions to cations, so they compare only between sites with like neighbours, and to about 0.03 electron. In our tests an imbalance of under 0.2 electron followed the gradient poorly."]}, "run_times": {"this_property": ["r²SCAN single point with electric field gradients (12 atoms, 243 k-points): 19 s on 4 vCPUs (Intel Xeon).", "r²SCAN single point (12 atoms, 243 k-points): 10 s on 4 vCPUs (Intel Xeon).", "Together these used 1.9 vCPU-minutes."]}}